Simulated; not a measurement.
{"formula": "Ge2ON2", "space_group": "Cmc2_1", "property": "point defect", "of": {"defect": "Ge vacancy"}, "method": {"name": "r²SCAN supercell at one k-point, searched from several starting structures in PBEsol, corrected for its size, and set against HSE06's band edges", "program": "VASP 6.6.1, with our DFT code for the band edges and the permittivity, and pydefect 0.10.1 for the correction", "known_error": "This sort of defect wasn't checked systematically, but donors' levels deeper than 0.1 eV were 0.4 eV from measured ones on average, and anion vacancies' 0.6 eV; formation energies were 0.5 eV off for Schottky and Frenkel pairs, nearly all in halides, and a like calculation of neutral oxygen vacancies was 0.8 eV off."}, "notes": ["Charges from +4 to −4 were calculated, in a supercell of 60 atoms whose images lie 9.8 Å apart. There, at one mean-value k-point, away from Γ, VASP relaxed 70 defect structures with PBEsol, and then, with r²SCAN, the best at each charge that the defect held. A relaxation stops, often at its first step in the second functional, once it is predicted to gain under 4 meV more in the first or 8 meV in the second, and that gain is counted. One that runs out of steps may have up to 50 meV left. The size correction (after Kumagai and Oba) uses a static permittivity of 6.6 to 7.6 by axis.", "At a charge of −2 or above, the vacancy's holes can bond the anions around it in many ways. So further starting structures brought those anions together, or moved one towards the empty site. The most promising new structures, if any, were also relaxed in r²SCAN, and count where it finds them clearly lower. A still lower one isn't ruled out.", "The remaining notes are on the crystal's structure and ground state.", "The gap in r²SCAN is typically 20 to 30% too narrow, by our tests."], "caution": "Some of these results are doubtful; see the notes after them.", "values": {"host_band_gap_eV": 4.43, "stable_charges": [2, 1, 0, -2, -4], "further_charges_may_be_stable": true, "transition_levels": [{"charges": "+2/+1", "above_valence_band_eV": 1.18, "below_conduction_band_eV": 3.25}, {"charges": "+1/0", "above_valence_band_eV": 1.52, "below_conduction_band_eV": 2.91}, {"charges": "0/-2", "above_valence_band_eV": 3.32, "below_conduction_band_eV": 1.12}, {"charges": "-2/-4", "above_valence_band_eV": 4.12, "below_conduction_band_eV": 0.31}], "formation_energy_with_fermi_level_at_valence_band_top_eV": {"+2": 4.1, "+1": 5.28, "0": 6.8, "-1": 10.18, "-2": 13.44, "-3": 17.61, "-4": 21.68}, "formation_energy_with_fermi_level_in_mid_gap_eV": 6.8, "growth_for_these_energies": {"chemical_potentials_from_elements_at_0_K_eV": {"Ge": 0.0}, "in_equilibrium_with": ["elemental Ge", "solid Ge₃N₄ from the Materials Project"]}, "unpaired_electrons": {"+2": 0, "+1": 1, "0": 0, "-2": 0, "-4": 0}, "capture_of_a_carrier": {"charge_before": 1, "captures": "electron", "zero_phonon_line_eV": 2.91, "relaxation_energy_eV": 1.58, "mean_phonon_energy_meV": null, "huang_rhys_factor": null, "classical_barrier_to_nonradiative_capture_eV": null, "emission_peak_if_radiative_eV": 1.34, "emission_width_at_300_K_eV": 0.75}}, "structure": {"cell": {"a": 9.33, "b": 5.775, "c": 5.124}, "sites": [["Ge", "8b", 0.1751, 0.1542, 0], ["O", "4a", 0, 0.2404, 0.0817], ["N", "8b", 0.2083, 0.1283, 0.6508]], "relaxed_in": "r²SCAN", "starting_structure": "a measured one from the Crystallography Open Database"}, "ground_state": {"method": "r²SCAN", "program": "our DFT code", "energy_above_hull_meV_per_atom": 4, "magnetic_order": "none"}, "notes_on_the_results": {"notes": ["Aligned by the mean electrostatic potential, HSE06's valence-band top lies 0.64 eV below r²SCAN's, and its conduction-band bottom 0.34 eV above r²SCAN's, whose gap is 3.45 eV with the supercell's settings. Unless it is said below, a deep level stays put while those edges move, so its depth changes by that edge's shift.", "The level (0/−2) takes more than one electron at once, but there the charge −1 lies 0.06 eV higher, so near that a negative U isn't shown. The level (−2/−4) takes more than one electron at once, but there the charge −3 lies 0.05 eV higher, so near that a negative U isn't shown.", "At a charge of −4, its nearest O (at first 1.76 Å away) moves about 0.3 Å outwards, and its 3 nearest N (at first 1.83 Å away) move about 0.1 Å outwards. At a charge of −2, one Ge atom nearby moves 1.9 Å, to lie between two empty sites, and then has 2 O at 1.81 to 1.90 Å and 3 N at 1.94 to 2.12 Å, and two N have formed a bond of 1.43 Å. At a charge of 0, one N atom nearby moves 2.0 Å, into the empty site, and then has 2 N at 1.30 Å. At a charge of +1, with one unpaired electron and 50% of the atoms' spin on one N, one N atom nearby moves 2.4 Å, into the empty site, and then has 1 O at 1.34 Å and 2 N at 1.39 Å. At a charge of +2, one N atom nearby moves 2.4 Å, into the empty site, and then has 1 O at 1.27 Å and 2 N at 1.33 to 1.36 Å.", "By these energies the crystal can't form from N₂ and O₂ at 1000 K and 1 bar (−1.03 eV for N and −1.10 eV for O), so, of the growths that its competing phases allow, the one that needs the least of those gases is taken, whether or not it is the best. These energies put the crystal 4 meV per atom above its competing phases of other formulas, which is within the functional's error, so it is taken as level with them, which narrows the chemical potentials' range or fixes them.", "At a charge of +1 the defect can capture an electron from the conduction-band bottom, which frees 2.91 eV. The atoms then rearrange, by 15.1 amu^½ Å in mass-weighted distance, and give 1.58 eV to phonons, so the emission peaks at 1.34 eV. Of that relaxation, 0.22 eV is the correction for the cell's size, mostly for the ions' polarisation beyond it. The motion and its forces are only those within the cell. An atom moves by 1.5 Å or more, so that distance is too long if a like site lies nearer. By the forces that set off that motion, the phonons' mean energy is 45 meV, and so the Huang–Rhys factor is 35. That makes the band 0.63 eV wide at half its height in the cold, and 0.75 eV at 300 K. The two states' parabolas cross 0.28 eV up, which is the classical barrier to capture without light. Any error in HSE06's gap passes into these energies. One pair of parabolas doesn't describe so long a move, so the phonons' energy, the Huang–Rhys factor and the barrier can't be trusted. In our tests in GaN, this method's emission peaks were 0.15 to 0.9 eV too low.", "At a charge of +4, but for the move of the valence-band top to HSE06's, holes are bound hardly more deeply than in the perfect crystal, if at all, and may lie on the host. So that charge isn't counted. Whether a charge more positive than +2 is stable isn't known, since that turns on an energy that this method can't give.", "These numbers aren't settled, and are only for information. With the Fermi level at the valence-band top, the formation energy came out at 3.90 eV at a charge of +4 and 4.33 eV at +3. Counted from the valence-band top, the runs put the level (+4/+2) at 0.10 eV.", "The size correction reaches 5.3 eV, so the energy at a charge of −3 and −4 is less sure. The level (−2/−4) lies inside r²SCAN's own conduction band, and would leave the gap if it moved with that edge to HSE06's. At a charge of +1 and +2 it has in effect become N on Ge's site beside a vacancy of N. No barrier to that change was calculated, so a plain vacancy may persist, with other levels. Only the nearest neighbours are listed, so longer bonds may be left out. HSE06 often makes so wide a gap too narrow, by a few tenths of an eV or, in the widest, by over 2 eV, so levels may lie further from one edge or both than is given, and one just inside the true gap may be missed. The edges' error also passes into the formation energies of charged states, and of those with a shallow or localised carrier.", "The remaining notes are on the crystal's structure and ground state.", "Only estimates put some other structures of this formula higher, so one may still be lower. They rest partly on a stored DFT result in VASP's r²SCAN, shifted by a fit to the scale of our DFT code's r²SCAN, and partly on structures that a learned potential relaxed, and DFT didn't."]}, "run_times": {"this_property": ["Our DFT code, r²SCAN single point (10 atoms, 72 k-points): 11 s on 4 vCPUs (AMD EPYC).", "Our DFT code, HSE06 single point with band energies (10 atoms, 48 k-points, bands at 2 k-points): 41 s on 16 vCPUs (AMD EPYC).", "Our DFT code, r²SCAN single point with band energies (10 atoms, 180 k-points, bands at 4 k-points): 15 s on 4 vCPUs (AMD EPYC).", "Our DFT code, r²SCAN DFPT Γ-point phonons, permittivity and Born charges with their ground state (10 atoms, 72 k-points, further k-points of its own for the field's response): 11 s on 16 vCPUs (AMD EPYC).", "pydefect, finite-size charge corrections, 72 runs: 1 to 3 s each on 4 vCPUs, summing to 2.7 min.", "Its runs, timed or not, include those on the perfect crystal, and any on an element, but not those behind its hull of competing phases."]}}